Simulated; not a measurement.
{"formula": "Cs2AgCeI6", "space_group": "Fm-3m", "property": "electric field gradients and quadrupole couplings", "method": {"name": "r²SCAN+U (U = 1 eV on Ce)", "program": "dft", "known_error": "In our tests on 74 crystals, none a known magnet or with a U, 83 quadrupole couplings lay typically 10% from the measured ones, but small ones can be far off, and in four salts with nearly degenerate d orbitals Fe's Mössbauer splittings were mostly 1.6 to 3 times too large."}, "notes": ["The gradients are for atoms at rest. Vzz is the tensor's principal value of largest size. A coupling is the size of eQVzz/h, for the isotope's tabulated quadrupole moment Q (Stone, IAEA, INDC(NDS)-0833, 2021).", "Spin–orbit coupling is left out, which can move the gradients at and beside Ce and I. In our tests it moved some heavy elements' by next to nothing, and Bi's in Bi₂Se₃ by over half.", "The gradients are those of the magnetic state, whose order, uneven filling of the orbitals or slight distortion can give a site a gradient or an asymmetry that the structure's symmetry forbids. Where it makes a site's atoms differ, the largest is given. An NQR line leaves out the hyperfine field of that order, which would split it.", "The remaining notes are on the crystal's structure and ground state.", "In our tests on UO₂, CeO₂ and CeF₃, the gap in r²SCAN+U was about 1 to 3 eV too narrow (against the measured gaps in Chen and Kaltsoyannis, J. Phys. Chem. C 126, 11426, 2022; Lukens et al., Chemical Science, 2023; and Itoh et al., Journal of Luminescence, 2009).", "r²SCAN+U can choose the wrong magnetic order, or give one to a crystal that really has none."], "caution": "The crystal's structure or ground state is in some doubt; see the notes after the results.", "structure": {"cell": {"a": 12.291}, "sites": [["Cs", "8c", 0.25, 0.25, 0.25], ["Ag", "4a", 0, 0, 0], ["Ce", "4b", 0.5, 0.5, 0.5], ["I", "24e", 0.2459, 0, 0]], "relaxed_in": "r²SCAN+U (U = 1 eV on Ce)", "starting_structure": "a calculated one from the Materials Project"}, "values": {"sites": {"Cs": {"Vzz_1e21_V_per_m2": 0.0}, "Ag": {"Vzz_1e21_V_per_m2": 0.0}, "Ce": {"Vzz_1e21_V_per_m2": 0.0}, "I": {"Vzz_1e21_V_per_m2": 18.2, "asymmetry": 0.0, "Vzz_axis": "along ⟨100⟩ (along its bonds to Ag and Ce)", "isotope": "127I", "quadrupole_coupling_size_MHz": 302, "highest_NQR_line_MHz": 90.6}}}, "ground_state": {"method": "r²SCAN+U", "program": "dft", "energy_above_hull_meV_per_atom": 18, "magnetic_order": "ferromagnetic", "kind_of_order_is_decided_in_this_method": false}, "notes_on_the_results": {"notes": ["Among the atoms of I, Vzz lies along 3 different directions.", "By Löwdin's projections, I's p orbital along the axis of Vzz holds 1.71 electrons, and the two across it 1.85 each on average. These counts move charge from anions to cations, so they compare only between sites with like neighbours, and to about 0.03 electron. In our tests an imbalance of under 0.2 electron followed the gradient poorly.", "The remaining notes are on the crystal's structure and ground state.", "The magnetic order is undecided, since the lowest states are too close to rank with confidence. The spins lie 8.7 Å or more apart and hardly couple, so they would be paramagnetic at all but the lowest temperatures.", "The electrons with a U may settle in several states, and this is the lowest that a search found in this cell."]}, "run_times": {"this_property": ["r²SCAN+U single point with electric field gradients (10 atoms, 108 k-points, spin-polarised): 2.3 min on 4 vCPUs (Intel Xeon).", "r²SCAN+U single point (10 atoms, 108 k-points, spin-polarised): 2.9 min on 4 vCPUs (Intel Xeon).", "Together these used 21 vCPU-minutes."]}}